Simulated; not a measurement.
{"formula": "La4GaBiN", "space_group": "Cmcm", "property": "plasma frequency and Fermi velocity", "method": {"name": "r²SCAN+rVV10", "program": "The DFT code and BoltzTraP2 26.3.1", "known_error": "In our tests on 28 metals, its plasma frequencies missed the measured ones by 13% in the median and were mostly too high, most of all in the magnets Fe and FeSn, at 1.7 and 2.6 times the measured."}, "notes": ["BoltzTraP2 interpolated the bands from 606 irreducible k-points. The sums over the Fermi surface are at 300 K, without spin–orbit coupling. The plasma frequency is Drude's, unscreened. All electrons are taken to have one mean free path λ, which isn't calculated. Correlations that make electrons heavier are left out."], "values": {"plasma_frequency_eV": 1.95, "rms_fermi_velocity_1e5_m_per_s": 2.41, "resistivity_times_mean_free_path_1e-16_ohm_m2": 35.1, "lowest_plasma_frequency_eV": 1.67, "highest_plasma_frequency_eV": 2.33, "resistivity_times_mean_free_path_along_best_axis_1e-16_ohm_m2": 26.9, "resistivity_times_mean_free_path_along_worst_axis_1e-16_ohm_m2": 44.4}, "structure": {"cell": {"a": 6.889, "b": 17.359, "c": 6.882}, "sites": [["La", "4c", 0, 0.0598, 0.25], ["La", "4c", 0, 0.4142, 0.25], ["La", "8d", 0.25, 0.25, 0], ["Ga", "4c", 0, 0.8835, 0.25], ["Bi", "4c", 0, 0.6081, 0.25], ["N", "4c", 0, 0.2787, 0.25]], "relaxed_in": "r²SCAN+rVV10", "starting_structure": "a calculated one from the Alexandria database"}, "ground_state": {"method": "r²SCAN+rVV10", "program": "dft", "energy_above_hull_meV_per_atom": 70, "magnetic_order": "none"}, "notes_on_the_results": {"notes": ["The plasma frequency is 2.33 eV along c, 1.80 along a and 1.67 along b, with a root mean square of 1.95. On their own k-mesh, these sums have 0.74 states per eV and atom at the Fermi level.", "The resistivity times λ is 26.9 × 10⁻¹⁶ Ω m² along c, 38.7 along a and 44.4 along b, with a harmonic mean of 35.1."]}, "run_times": {"this_property": ["r²SCAN+rVV10 single point with band energies, 7 runs (14 atoms, 120 k-points): from 21 s (bands at 42 k-points) to 59 s (bands at 320 k-points) on 16 vCPUs (AMD EPYC), summing to 4.4 min.", "BoltzTraP2, band interpolation and Boltzmann transport, 4 runs (14 atoms, 8 bands): from 3 s (42 irreducible k-points) to 5 s (606 irreducible k-points) on 4 vCPUs (AMD EPYC), summing to 17 s.", "Together these used 72 vCPU-minutes."]}}